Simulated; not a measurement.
{"formula": "RbSrPuCl6", "space_group": "P-31c", "property": "magnetic ground state among collinear orders", "method": {"name": "r²SCAN+U (U = 1 eV on Pu)", "program": "dft", "known_error": "Our tests don't give its error for the magnetic order of a compound of Np or Pu, and it can choose the wrong order, or give one to a crystal that really has none."}, "notes": ["The moments are spins alone, and a site's is that within a sphere whose radius is about 0.4 of its atom's shortest bond.", "The values with spin–orbit coupling rest on a further run, with no atom moved and the spins started along c. All the others leave it out. A small change in an actinide's spin doesn't show that the coupling matters little.", "The moments on plutonium are the spins alone, without the orbital moment, which opposes the spin and is usually as large or larger. The real moments on plutonium, and their order, may be quite different, or they may vanish. With five 5f electrons plutonium's real moment is about 1 μB at most, and with six it is zero, so a larger spin here doesn't mean a larger real moment.", "With spin–orbit coupling a gap in r²SCAN+U is usually too narrow, so it needn't be nearer the real one than the gap without."], "caution": "Some of these results are doubtful; see the notes after them.", "structure": {"cell": {"a": 7.469, "c": 13.523}, "sites": [["Rb", "2b", 0, 0, 0], ["Sr", "2c", "1/3", "2/3", 0.25], ["Pu", "2d", "2/3", "1/3", 0.25], ["Cl", "12i", 0.0157, 0.3759, 0.6373]], "relaxed_in": "r²SCAN+U (U = 1 eV on Pu)", "starting_structure": "a calculated one from the Alexandria database"}, "values": {"magnetic_order": "ferromagnetic", "kind_of_order_is_decided_in_this_method": false, "net_moment_μB_per_formula_unit": 5.0, "magnetisation_T": 0.18, "site_moments_μB": {"Pu": 4.72}, "with_spin_orbit": {"sizes_of_spin_moments_μB": {"Pu": 4.56}, "net_spin_moment_μB_per_formula_unit": 4.86}, "without_it_on_the_same_k_points": {"sizes_of_spin_moments_μB": {"Pu": 4.72}, "net_spin_moment_μB_per_formula_unit": 5.0}}, "ground_state": {"method": "r²SCAN+U", "program": "dft", "energy_above_hull_meV_per_atom": 41}, "notes_on_the_results": {"notes": ["The magnetic order is undecided, since the lowest states are too close to rank with confidence. One of them has opposed spins and no net moment, and the values are for another. The spins lie 7.5 Å or more apart and hardly couple, so they would be paramagnetic at all but the lowest temperatures.", "This is the lowest state found from nine collinear starts. With the full k-points, and relaxed only where that promised a gain, the best other state, in which the share of Pu–Pu pairs that are opposed is none at 7.46 Å and all at 8.01 Å, lies within 0.1 meV per Pu of it.", "An order of the f orbitals strains the crystal by up to 0.3% and shifts atoms by up to 0.03 Å, which is averaged out in the structure that is given.", "The electrons with a U may settle in several states, and this is the lowest that a search found in this cell. The orbitals with a U have less symmetry than the starting structure, and the atoms were free to follow. A run that starts from free atoms' orbitals, with high parallel spins, ends instead in a metal. That lies 57 meV per atom above the lowest state that a search of the orbitals finds, with both on a starting guess that a learned potential had relaxed and DFT hadn't."]}}